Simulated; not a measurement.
{"material": "monolayer BiOBr on TiSe₂", "family": "contacts to monolayer semiconductors", "design": {"channel": "BiOBr", "contact": "TiSe2", "face": null}, "system": "monolayer BiOBr on TiSe₂", "channel": "BiOBr", "contact": "TiSe₂", "contact_structure": "1T", "contact_face": "(0001)", "method": "One unstrained sheet on a slab of the contact, relaxed in r²SCAN+rVV10 by our DFT code, with 0.1 eV of Gaussian smearing, from a structure that the learned potential PET-MAD had chosen and relaxed. The Fermi level and the electrostatic potential are from r²SCAN+rVV10 single points in our DFT code. The work of separation is from r²SCAN+rVV10 single points on the whole and its two parts, in our DFT code. The free sheet's HSE06 band edges, from our DFT code, with spin–orbit shifts from HSE06 runs with and without the coupling in our DFT code, are placed by the electrostatic potential at the sheet's innermost atoms. The values are the cells' weighted mean. The check against measurements used spin–orbit shifts from r²SCAN+rVV10 in VASP, and wasn't repeated with the shifts that are used here.", "check_against_measurements": {"summary": "Against published spectra of 18 monolayers on clean conductors (such as those of Bruix et al.), hole barriers were 0.20 eV off (root mean square, and 0.64 at worst), and the change from one channel to another 0.13 eV off, while three monolayer transistors' electron barriers (Xing et al. and Liu et al.) were 0.16 to 0.63 eV under the calculated ones. The change from one contact to another is much less sure: in those spectra it was 0.23 eV off, no better than predicting no change (0.20), and in devices, mostly of thicker flakes that were calculated as one sheet, it was 0.34 eV off against 0.42, a gain that rests on one laboratory's series, with only 5 of 14 large calculated changes measured at half their size or more. One more measured contact gave no result, as its relaxation didn't settle. A later comparison, with one spectrum each of MoSSe, WSSe, PtTe₂, phosphorene, arsenene and PbI₂ (such as that of Sakano et al.), was worse: their hole barriers were 0.38 eV off (0.73 for phosphorene), and a change of channel 0.41 eV, against 0.73 for predicting none. Beyond those, only the dichalcogenides of Mo and W, PtSe₂, InSe and GaSe were compared. The other properties, the metallic compounds and most of the other contacts weren't.", "properties": {"electron barrier": {"bar": "missed, with an error of 0.23 eV in a change of contact in spectra, against 0.20 for predicting no change, though it met the bar in devices and, over all the spectra, for a change of channel", "least_change_taken_as_resolved": "0.45 eV"}, "hole barrier": {"bar": "missed, with an error of 0.23 eV in a change of contact in spectra, against 0.20 for predicting no change, though it met the bar in devices and, over all the spectra, for a change of channel", "least_change_taken_as_resolved": "0.45 eV"}}, "failed": {"a barrier's change between two contacts, against spectra": "an error in a change of 0.23 eV, against a bar of 0.40 and 0.20 for predicting no change, though it beat that against devices"}}, "limits": "This is an ideal, clean and static contact to an undoped sheet, unlike a metal that is evaporated straight onto one. The free sheet's edges are moved rigidly, which leaves out the contact's screening of the gap and the mixing of their states. Barriers read from transistors can be far lower. Only pure Fe, Co and Ni have spin, and no charge density wave is looked for, though a contact's free top layer can relax into one. The sheet can shift one thin slab's work function by up to about 0.3 eV.", "definitions": "The electron barrier is the sheet's conduction edge less the Fermi level, and the hole barrier the Fermi level less its valence edge. The spacing is between the two facing planes of atoms. The work of separation parts the two without letting either relax.", "free_sheet": {"structure": "matlockite type", "lattice_A": [3.898, 3.898], "ionisation_energy_eV": 7.879, "electron_affinity_eV": 4.886}, "values": {"electron_barrier_eV": 0.446, "hole_barrier_eV": 2.547, "work_function_of_slab_underside_eV": 5.445, "vacuum_level_change_on_adding_sheet_eV": -0.085, "rigid_work_of_separation_J_per_m2": 0.224, "spacing_between_outer_planes_A": 3.408}, "cells": [{"contact_thickness": "2 layers", "contact_strains": [-0.0041, -0.0357], "area_A2": 167.18, "weight": 1, "values": {"electron_barrier_eV": 0.446, "hole_barrier_eV": 2.547, "work_function_of_slab_underside_eV": 5.445, "vacuum_level_change_on_adding_sheet_eV": -0.085, "rigid_work_of_separation_J_per_m2": 0.224, "spacing_between_outer_planes_A": 3.408}, "largest_force_eV_per_A": 0.018, "structure_from_learned_potential": {"cell_A": [[3.898, 11.695, 0.0], [-11.695, 7.797, 0.0], [0.0, 0.0, 32.512]], "symbols": ["Bi", "Br", "Bi", "O", "O", "Br", "Bi", "Br", "Bi", "O", "O", "Br", "Bi", "Br", "Bi", "O", "O", "Br", "Bi", "Br", "Bi", "O", "O", "Br", "Bi", "Br", "Bi", "O", "O", "Br", "Bi", "Br", "Bi", "O", "O", "Br", "Bi", "Br", "Bi", "O", "O", "Br", "Bi", "Br", "Bi", "O", "O", "Br", "Bi", "Br", "Bi", "O", "O", "Br", "Bi", "Br", "Bi", "O", "O", "Br", "Bi", "Br", "Bi", "O", "O", "Br", "Se", "Se", "Se", "Se", "Se", "Se", "Se", "Se", "Se", "Se", "Se", "Se", "Se", "Se", "Se", "Se", "Ti", "Ti", "Ti", "Ti", "Ti", "Ti", "Ti", "Ti", "Ti", "Ti", "Ti", "Ti", "Ti", "Ti", "Ti", "Ti", "Se", "Se", "Se", "Se", "Se", "Se", "Se", "Se", "Se", "Se", "Se", "Se", "Se", "Se", "Se", "Se", "Se", "Se", "Se", "Se", "Se", "Se", "Se", "Se", "Se", "Se", "Se", "Se", "Se", "Se", "Se", "Se", "Ti", "Ti", "Ti", "Ti", "Ti", "Ti", "Ti", "Ti", "Ti", "Ti", "Ti", "Ti", "Ti", "Ti", "Ti", "Ti", "Se", "Se", "Se", "Se", "Se", "Se", "Se", "Se", "Se", "Se", "Se", "Se", "Se", "Se", "Se", "Se"], "positions_A": [[-9.905, 17.989, 23.896], [-7.96, 19.934, 25.51], [-7.957, 19.93, 21.392], [-9.905, 19.936, 22.637], [-7.956, 17.987, 22.644], [-9.882, 17.99, 19.774], [-9.905, 21.887, 23.891], [-7.961, 23.834, 25.508], [-7.956, 23.828, 21.389], [-9.905, 23.835, 22.632], [-7.954, 21.887, 22.641], [-9.882, 21.898, 19.772], [-9.904, 25.783, 23.888], [-7.961, 27.732, 25.504], [-7.957, 27.728, 21.385], [-9.906, 27.732, 22.628], [-7.954, 25.787, 22.636], [-9.891, 25.8, 19.766], [-6.007, 14.082, 23.897], [-4.057, 16.03, 25.505], [-4.065, 16.032, 21.388], [-6.008, 16.033, 22.644], [-4.061, 14.082, 22.633], [-6.032, 14.081, 19.786], [-6.007, 17.982, 23.901], [-4.058, 19.929, 25.508], [-4.066, 19.932, 21.392], [-6.008, 19.933, 22.645], [-4.062, 17.98, 22.638], [-6.026, 17.992, 19.775], [-6.007, 21.883, 23.902], [-4.059, 23.829, 25.511], [-4.066, 23.83, 21.394], [-6.007, 23.832, 22.645], [-4.062, 21.879, 22.642], [-6.009, 21.892, 19.764], [-6.007, 25.784, 23.9], [-4.06, 27.73, 25.512], [-4.063, 27.728, 21.395], [-6.007, 27.732, 22.642], [-4.06, 25.78, 22.645], [-5.994, 25.784, 19.766], [-2.108, 10.188, 23.888], [-0.164, 12.138, 25.501], [-0.162, 12.135, 21.382], [-2.11, 12.136, 22.627], [-0.158, 10.192, 22.632], [-2.106, 10.197, 19.754], [-2.108, 14.084, 23.888], [-0.162, 16.034, 25.499], [-0.163, 16.033, 21.38], [-2.11, 16.031, 22.629], [-0.159, 14.088, 22.628], [-2.113, 14.075, 19.754], [-2.108, 17.981, 23.89], [-0.16, 19.931, 25.5], [-0.164, 19.931, 21.382], [-2.11, 19.928, 22.634], [-0.16, 17.984, 22.628], [-2.121, 17.959, 19.771], [-2.109, 21.879, 23.893], [-0.159, 23.828, 25.501], [-0.165, 23.829, 21.384], [-2.11, 23.828, 22.64], [-0.161, 21.88, 22.63], [-2.129, 21.86, 19.786], [0.594, 10.193, 16.331], [0.356, 6.782, 16.352], [0.121, 3.368, 16.371], [-0.113, -0.045, 16.384], [-2.301, 12.145, 16.294], [-2.554, 8.729, 16.299], [-2.808, 5.316, 16.306], [-3.06, 1.907, 16.316], [-5.191, 14.089, 16.3], [-5.44, 10.685, 16.287], [-5.693, 7.279, 16.286], [-5.947, 3.866, 16.289], [-8.142, 16.034, 16.386], [-8.377, 12.621, 16.374], [-8.611, 9.21, 16.349], [-8.847, 5.8, 16.324], [-1.378, 10.329, 14.752], [-1.618, 6.917, 14.77], [-1.858, 3.506, 14.791], [1.799, 11.792, 14.81], [-4.291, 12.286, 14.735], [-4.537, 8.873, 14.732], [-4.786, 5.46, 14.735], [-1.134, 13.742, 14.74], [-7.22, 14.234, 14.818], [-7.464, 10.826, 14.792], [-7.705, 7.416, 14.768], [-4.048, 15.699, 14.749], [1.556, 8.382, 14.828], [1.312, 4.971, 14.839], [-10.628, 9.356, 14.84], [-6.975, 17.642, 14.834], [-0.46, 8.56, 13.228], [-0.706, 5.148, 13.242], [-0.955, 1.738, 13.254], [2.692, 10.025, 13.265], [-3.398, 10.526, 13.18], [-3.636, 7.109, 13.188], [-3.876, 3.693, 13.2], [-0.218, 11.974, 13.213], [-6.353, 12.483, 13.228], [-6.59, 9.073, 13.209], [-6.825, 5.662, 13.193], [-3.162, 13.944, 13.182], [-9.258, 14.415, 13.269], [-9.512, 11.009, 13.266], [-9.763, 7.602, 13.258], [-6.111, 15.89, 13.245], [0.731, 10.234, 10.105], [0.487, 6.822, 10.105], [0.244, 3.411, 10.105], [0.0, 0.0, 10.105], [-2.193, 12.183, 10.105], [-2.436, 8.772, 10.105], [-2.68, 5.36, 10.105], [-2.924, 1.949, 10.105], [-5.117, 14.132, 10.105], [-5.36, 10.721, 10.105], [-5.604, 7.31, 10.105], [-5.848, 3.898, 10.105], [-8.041, 16.081, 10.105], [-8.284, 12.67, 10.105], [-8.528, 9.259, 10.105], [-8.772, 5.848, 10.105], [-1.3, 10.396, 8.551], [-1.543, 6.985, 8.551], [-1.787, 3.574, 8.551], [1.868, 11.858, 8.551], [-4.223, 12.345, 8.551], [-4.467, 8.934, 8.551], [-4.711, 5.523, 8.551], [-1.056, 13.807, 8.551], [-7.147, 14.294, 8.551], [-7.391, 10.883, 8.551], [-7.634, 7.472, 8.551], [-3.98, 15.756, 8.551], [1.624, 8.447, 8.551], [1.381, 5.036, 8.551], [-10.558, 9.421, 8.551], [-6.904, 17.706, 8.551], [-0.406, 8.609, 7.0], [-0.65, 5.198, 7.0], [-0.893, 1.787, 7.0], [2.761, 10.071, 7.0], [-3.33, 10.558, 7.0], [-3.574, 7.147, 7.0], [-3.817, 3.736, 7.0], [-0.162, 12.02, 7.0], [-6.254, 12.508, 7.0], [-6.497, 9.096, 7.0], [-6.741, 5.685, 7.0], [-3.086, 13.97, 7.0], [-9.178, 14.457, 7.0], [-9.421, 11.046, 7.0], [-9.665, 7.634, 7.0], [-6.01, 15.919, 7.0]]}, "structure_after_dft": {"cell_A": [[3.898, 11.695, 0.0], [-11.695, 7.797, 0.0], [0.0, 0.0, 32.512]], "symbols": ["Bi", "Br", "Bi", "O", "O", "Br", "Bi", "Br", "Bi", "O", "O", "Br", "Bi", "Br", "Bi", "O", "O", "Br", "Bi", "Br", "Bi", "O", "O", "Br", "Bi", "Br", "Bi", "O", "O", "Br", "Bi", "Br", "Bi", "O", "O", "Br", "Bi", "Br", "Bi", "O", "O", "Br", "Bi", "Br", "Bi", "O", "O", "Br", "Bi", "Br", "Bi", "O", "O", "Br", "Bi", "Br", "Bi", "O", "O", "Br", "Bi", "Br", "Bi", "O", "O", "Br", "Se", "Se", "Se", "Se", "Se", "Se", "Se", "Se", "Se", "Se", "Se", "Se", "Se", "Se", "Se", "Se", "Ti", "Ti", "Ti", "Ti", "Ti", "Ti", "Ti", "Ti", "Ti", "Ti", "Ti", "Ti", "Ti", "Ti", "Ti", "Ti", "Se", "Se", "Se", "Se", "Se", "Se", "Se", "Se", "Se", "Se", "Se", "Se", "Se", "Se", "Se", "Se", "Se", "Se", "Se", "Se", "Se", "Se", "Se", "Se", "Se", "Se", "Se", "Se", "Se", "Se", "Se", "Se", "Ti", "Ti", "Ti", "Ti", "Ti", "Ti", "Ti", "Ti", "Ti", "Ti", "Ti", "Ti", "Ti", "Ti", "Ti", "Ti", "Se", "Se", "Se", "Se", "Se", "Se", "Se", "Se", "Se", "Se", "Se", "Se", "Se", "Se", "Se", "Se"], "positions_A": [[-9.907, 17.985, 23.833], [-7.961, 19.935, 25.426], [-7.956, 19.93, 21.331], [-9.907, 19.934, 22.582], [-7.957, 17.985, 22.587], [-9.882, 17.987, 19.75], [-9.906, 21.882, 23.831], [-7.962, 23.835, 25.425], [-7.955, 23.827, 21.33], [-9.907, 23.834, 22.579], [-7.956, 21.886, 22.585], [-9.883, 21.898, 19.752], [-9.905, 25.778, 23.831], [-7.962, 27.733, 25.423], [-7.957, 27.726, 21.329], [-9.906, 27.732, 22.577], [-7.956, 25.785, 22.582], [-9.891, 25.802, 19.746], [-6.01, 14.084, 23.834], [-4.056, 16.031, 25.423], [-4.059, 16.037, 21.332], [-6.009, 16.034, 22.586], [-4.058, 14.082, 22.58], [-6.032, 14.08, 19.761], [-6.01, 17.982, 23.836], [-4.055, 19.93, 25.425], [-4.062, 19.937, 21.333], [-6.009, 19.934, 22.587], [-4.06, 17.98, 22.583], [-6.027, 17.99, 19.752], [-6.009, 21.882, 23.838], [-4.056, 23.829, 25.426], [-4.063, 23.835, 21.332], [-6.009, 23.832, 22.587], [-4.062, 21.879, 22.586], [-6.011, 21.887, 19.743], [-6.009, 25.782, 23.836], [-4.059, 27.73, 25.426], [-4.06, 27.73, 21.332], [-6.008, 27.73, 22.584], [-4.061, 25.779, 22.587], [-5.994, 25.78, 19.741], [-2.109, 10.185, 23.832], [-0.163, 12.138, 25.421], [-0.162, 12.134, 21.329], [-2.11, 12.136, 22.577], [-0.16, 10.19, 22.579], [-2.104, 10.198, 19.737], [-2.11, 14.086, 23.832], [-0.161, 16.035, 25.42], [-0.162, 16.034, 21.329], [-2.11, 16.032, 22.578], [-0.161, 14.086, 22.577], [-2.113, 14.074, 19.735], [-2.111, 17.985, 23.832], [-0.16, 19.931, 25.419], [-0.16, 19.933, 21.33], [-2.11, 19.93, 22.58], [-0.161, 17.983, 22.577], [-2.123, 17.959, 19.747], [-2.111, 21.883, 23.832], [-0.158, 23.829, 25.421], [-0.158, 23.833, 21.331], [-2.11, 23.83, 22.583], [-0.16, 21.88, 22.578], [-2.13, 21.861, 19.76], [0.628, 10.211, 16.344], [0.388, 6.801, 16.364], [0.153, 3.388, 16.38], [-0.08, -0.026, 16.39], [-2.27, 12.157, 16.311], [-2.523, 8.742, 16.315], [-2.774, 5.33, 16.319], [-3.025, 1.923, 16.328], [-5.157, 14.1, 16.313], [-5.406, 10.696, 16.301], [-5.66, 7.289, 16.301], [-5.916, 3.877, 16.306], [-8.109, 16.051, 16.391], [-8.342, 12.635, 16.381], [-8.576, 9.221, 16.361], [-8.814, 5.81, 16.335], [-1.363, 10.372, 14.764], [-1.605, 6.961, 14.775], [-1.848, 3.55, 14.79], [1.809, 11.835, 14.808], [-4.28, 12.323, 14.74], [-4.525, 8.911, 14.738], [-4.772, 5.5, 14.745], [-1.118, 13.783, 14.753], [-7.202, 14.274, 14.819], [-7.446, 10.861, 14.799], [-7.69, 7.45, 14.775], [-4.035, 15.734, 14.754], [1.566, 8.426, 14.826], [1.325, 5.016, 14.837], [-10.614, 9.402, 14.838], [-6.958, 17.685, 14.832], [-0.432, 8.579, 13.241], [-0.676, 5.167, 13.254], [-0.924, 1.757, 13.265], [2.723, 10.044, 13.275], [-3.367, 10.536, 13.199], [-3.608, 7.122, 13.204], [-3.849, 3.708, 13.215], [-0.191, 11.991, 13.227], [-6.32, 12.497, 13.239], [-6.558, 9.086, 13.223], [-6.793, 5.672, 13.209], [-3.13, 13.952, 13.2], [-9.225, 14.434, 13.28], [-9.477, 11.028, 13.278], [-9.728, 7.62, 13.268], [-6.078, 15.907, 13.255], [0.731, 10.234, 10.17], [0.487, 6.822, 10.17], [0.244, 3.411, 10.17], [0.0, 0.0, 10.17], [-2.193, 12.183, 10.17], [-2.436, 8.772, 10.17], [-2.68, 5.36, 10.17], [-2.924, 1.949, 10.17], [-5.117, 14.132, 10.17], [-5.36, 10.721, 10.17], [-5.604, 7.31, 10.17], [-5.848, 3.898, 10.17], [-8.041, 16.081, 10.17], [-8.284, 12.67, 10.17], [-8.528, 9.259, 10.17], [-8.772, 5.848, 10.17], [-1.3, 10.396, 8.623], [-1.543, 6.985, 8.623], [-1.787, 3.574, 8.623], [1.868, 11.858, 8.623], [-4.223, 12.345, 8.623], [-4.467, 8.934, 8.623], [-4.711, 5.523, 8.623], [-1.056, 13.807, 8.623], [-7.147, 14.294, 8.623], [-7.391, 10.883, 8.623], [-7.634, 7.472, 8.623], [-3.98, 15.756, 8.623], [1.624, 8.447, 8.623], [1.381, 5.036, 8.623], [-10.558, 9.421, 8.623], [-6.904, 17.706, 8.623], [-0.406, 8.609, 7.067], [-0.65, 5.198, 7.067], [-0.893, 1.787, 7.067], [2.761, 10.071, 7.067], [-3.33, 10.558, 7.067], [-3.574, 7.147, 7.067], [-3.817, 3.736, 7.067], [-0.162, 12.02, 7.067], [-6.254, 12.508, 7.067], [-6.497, 9.096, 7.067], [-6.741, 5.685, 7.067], [-3.086, 13.97, 7.067], [-9.178, 14.457, 7.067], [-9.421, 11.046, 7.067], [-9.665, 7.634, 7.067], [-6.01, 15.919, 7.067]]}}], "run_times": ["starting structure from the learned potential PET-MAD (162 atoms): 54 s on 16 vCPUs (AMD EPYC).", "r²SCAN+rVV10 relaxation in our DFT code (162 atoms): 1,977 s on 60 vCPUs (Intel Xeon).", "r²SCAN+rVV10 single point in our DFT code (162 atoms): 290 s on 60 vCPUs (Intel Xeon).", "r²SCAN+rVV10 single points on the whole and its two parts in our DFT code (162 atoms): 260 s on 60 vCPUs (Intel Xeon).", "HSE06 run on the free sheet of BiOBr for its spin–orbit shifts, without the coupling, started from r²SCAN, in our DFT code (6 atoms): 557 s on 16 vCPUs (Intel Xeon).", "HSE06 run on the free sheet of BiOBr for its spin–orbit shifts, with the coupling, started from r²SCAN, in our DFT code (6 atoms): 3,389 s on 16 vCPUs (Intel Xeon)."]}